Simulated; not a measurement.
{"formula": "CaPdF4", "space_group": "I4/mcm", "property": "quasiparticle band gap", "method": {"name": "G₀W₀ from r²SCAN, without phonons or spin–orbit coupling, but for the values that name the coupling", "program": "dft", "known_error": "In our tests on nine compounds of Fe, Co, Ni, Ru or Pt without moments, whose gaps are under 3 eV, G₀W₀ from r²SCAN missed the measured gap by 0.25 eV on average, and was usually too wide."}, "notes": ["For the gap with spin–orbit coupling, each band edge is moved as the coupling moves it in r²SCAN.", "Excitons absorb light below this gap: in our calculations on halides by 0.1 eV in a network with a narrow gap, as in PbI₂, and by 0.5 to 2.3 eV where the gap is wide or the complexes are separate, as in NaCl, LiF and Cs₂TiBr₆.", "The DFT code gives the quasiparticle levels, and our own scripts extrapolate them in plane waves and k-points and interpolate them onto a denser mesh of k-points.", "Coordinates of k are in the reciprocal axes of the conventional cell."], "caution": "Some of these results are doubtful; see the notes after them.", "structure": {"cell": {"a": 5.529, "c": 10.53}, "sites": [["Ca", "4a", 0, 0, 0.25], ["Pd", "4d", 0, 0.5, 0], ["F", "16l", 0.1766, 0.6766, 0.136]], "relaxed_in": "r²SCAN", "starting_structure": "a calculated one from the Materials Project"}, "values": {"band_gap_eV": 4.91, "gap_type": "direct, or nearly so", "valence_top_at": "zone-boundary point k = (0.5, 0.5, 0)", "conduction_bottom_at": "zone-boundary point k = (0.5, 0.5, 0)", "least_direct_gap_eV": 4.91, "numerical_error_eV": 0.07, "quasiparticle_weight_at_valence_top": 0.77, "quasiparticle_weight_at_conduction_bottom": 0.77, "gap_between_the_same_states_in_r²SCAN_eV": 1.48, "gap_between_the_same_states_with_bare_exchange_eV": 13.5, "band_gap_with_spin_orbit_eV": 4.88, "least_direct_gap_with_spin_orbit_eV": 4.88}, "ground_state": {"method": "r²SCAN", "program": "dft", "energy_above_hull_meV_per_atom": 8, "band_gap_eV": 1.48, "magnetic_order": "none"}, "notes_on_the_results": {"notes": ["Other k-points, in another valley or along a flat band, lie so near an edge in energy that whether the gap is direct is too close to tell. Taken at face value, the valence band is 0.02 eV lower at the zone-boundary point k = (0, 0, 1) than at the zone-boundary point k = (0.5, 0.5, 0).", "On 75 k-points, with the screening and the empty bands cut off at 100 eV, G₀W₀'s gap is an unconverged 4.73 eV. Extrapolating the mesh, from 32 and 75 points, changes that by 0.00 eV. Extrapolating the basis, by runs with harder PAW files and cutoffs of up to 260 eV on a coarser mesh, and by a remainder that is fitted to higher cutoffs in small cells, changes it by +0.18 eV. An edge lies between the mesh's points, where the correction is interpolated. The numerical error is about ±0.07 eV, mostly from the basis.", "G₀W₀ more than doubles r²SCAN's gap, so it depends more than usual on that start. In our tests on 14 such crystals, a start from HSE06 gave 0.1 to 1.3 eV more, with a median of 0.45.", "The remaining notes are on the crystal's structure and ground state.", "Learned potentials relaxed some other structures of this formula and put them higher, and DFT didn't calculate them, so one may still be lower."]}, "run_times": {"this_property": ["G₀W₀@r²SCAN quasiparticle energies with their ground state, 5 runs (12 atoms): from 4 s (4 k-points, 421 bands, 100 eV screening cutoff) to 53 s (4 k-points, 1,588 bands, 260 eV screening cutoff) on 4 vCPUs (AMD EPYC), summing to 87 s.", "G₀W₀@r²SCAN quasiparticle energies with their ground state (12 atoms, 75 k-points, 421 bands, 100 eV screening cutoff): 12 s on 16 vCPUs (AMD EPYC).", "r²SCAN single point with band energies (12 atoms, 75 k-points, bands at 16 k-points): 6 s on 4 vCPUs (AMD EPYC).", "r²SCAN+SOC single point with band energies (12 atoms, 75 k-points, with a search for the band edges over many further k-points): 12 s on 16 vCPUs (AMD EPYC).", "Together these used 13 vCPU-minutes."]}}